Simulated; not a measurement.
{"formula": "BaSrHfZrO6", "space_group": "P2_1", "property": "Seebeck coefficient against doping and temperature", "of": {"carriers": "holes"}, "method": {"name": "Boltzmann equation at a constant relaxation time, on r²SCAN's bands with spin–orbit coupling", "program": "The DFT code and BoltzTraP2 26.3.1", "known_error": "In our only tests with gaps over 1 eV in r²SCAN, on three oxides and TiCoSb, whose gaps reach 2.2 eV, it fell short of all 14 measured coefficients, typically by a third. Our checks add no k-points between the lines that a note describes, so a value can occasionally be off by several times what they show, above all where many bands cross near an edge, as in a supercell."}, "notes": ["Each mass is that of one parabolic band with as many holes and the same conductivity or Seebeck coefficient.", "The values without an axis are for grains of all orientations side by side. In so low a symmetry the axes are the conductivity's principal ones, which are found anew at each doping and temperature.", "While one sign of carrier conducts, the coefficient depends on how the relaxation time changes with energy, and not on its length. The second set of values has scattering in proportion to the density of states, which in doped crystals missed measurements by more, nearly always falling short, and sometimes had the wrong sign.", "Doping only moves the Fermi level in the static crystal's bands, which is crude at 10²¹ per cm³. Phonon drag and polarons are left out, and whether the crystal can be so doped or so heated isn't calculated.", "The remaining notes are on the crystal's structure and ground state.", "The gap in r²SCAN is typically 20 to 30% too narrow, by our tests."], "caution": "Some of these results are doubtful; see the notes after them.", "structure": {"cell": {"a": 5.881, "b": 5.869, "c": 8.274, "beta": 90.02}, "sites": [["Ba", "2a", 0.2453, 0, 0.0001], ["Sr", "2a", 0.2508, 0.9831, 0.4999], ["Hf", "2a", 0.2495, 0.4947, 0.2545], ["Zr", "2a", 0.2494, 0.4946, 0.7454], ["O", "2a", 0.0105, 0.7582, 0.7702], ["O", "2a", 0.0123, 0.7567, 0.2298], ["O", "2a", 0.186, 0.504, 0.4993], ["O", "2a", 0.293, 0.4949, 0.0012], ["O", "2a", 0.4876, 0.2353, 0.286], ["O", "2a", 0.4898, 0.2335, 0.714]], "relaxed_in": "r²SCAN", "starting_structure": "a calculated one from the Materials Project"}, "values": {"net_doping_per_cm3": [1e+18, 1e+19, 1e+20, 1e+21], "seebeck_coefficient_microvolt_per_K": {"300 K": [772, 574, 376, 182], "600 K": [841, 643, 444, 247], "900 K": [876, 678, 479, 281]}, "seebeck_coefficient_with_scattering_by_density_of_states_microvolt_per_K": {"300 K": [734, 536, 339, 154], "600 K": [811, 613, 415, 220], "900 K": [850, 652, 453, 256]}, "seebeck_coefficient_by_axis_microvolt_per_K": {"best conducting": {"300 K": [769, 570, 373, 183], "600 K": [846, 647, 449, 253], "900 K": [880, 682, 483, 285]}, "second": {"300 K": [776, 578, 379, 184], "600 K": [841, 643, 444, 247], "900 K": [878, 680, 481, 283]}, "third": {"300 K": [773, 574, 376, 180], "600 K": [836, 638, 439, 242], "900 K": [870, 672, 473, 275]}}, "conductivity_over_relaxation_time_1e18_per_ohm_m_s": {"300 K": [0.0093, 0.093, 0.93, 9.5], "600 K": [0.0091, 0.091, 0.91, 9.0], "900 K": [0.0084, 0.084, 0.84, 8.3]}, "conductivity_over_relaxation_time_by_axis_1e18_per_ohm_m_s": {"best conducting": {"300 K": [0.0095, 0.095, 0.95, 9.6], "600 K": [0.0094, 0.094, 0.94, 9.4], "900 K": [0.0089, 0.089, 0.89, 8.8]}, "second": {"300 K": [0.0092, 0.092, 0.92, 9.6], "600 K": [0.0091, 0.091, 0.91, 9.0], "900 K": [0.0084, 0.084, 0.84, 8.3]}, "third": {"300 K": [0.0092, 0.092, 0.92, 9.5], "600 K": [0.0088, 0.088, 0.88, 8.7], "900 K": [0.0079, 0.079, 0.79, 7.7]}}, "fermi_level_below_the_valence_band_top_eV": {"300 K": [-0.17, -0.11, -0.04, 0.03], "600 K": [-0.38, -0.26, -0.14, -0.02], "900 K": [-0.62, -0.44, -0.26, -0.08]}, "conductivity_mass_in_electron_masses": {"300 K": [3.0, 3.0, 3.0, 3.0], "600 K": [3.1, 3.1, 3.1, 3.1], "900 K": [3.4, 3.4, 3.4, 3.4]}, "seebeck_mass_in_electron_masses": {"300 K": [8.7, 8.7, 8.6, 8.2], "600 K": [7.4, 7.4, 7.4, 7.2], "900 K": [6.5, 6.5, 6.4, 6.3]}, "highest_power_factor_over_relaxation_time_1e10_W_per_m_K2_s": {"300 K": 32, "600 K": 55, "900 K": 66}, "doping_at_that_power_factor_per_cm3": {"300 K": 1e+21, "600 K": 1e+21, "900 K": 1e+21}, "seebeck_coefficient_at_that_power_factor_microvolt_per_K": {"300 K": 182, "600 K": 247, "900 K": 281}, "gap_of_these_bands_eV": 4.17}, "ground_state": {"method": "r²SCAN", "program": "dft", "energy_above_hull_meV_per_atom": 12, "magnetic_order": "none"}, "notes_on_the_results": {"notes": ["The bands have a gap of 4.17 eV, against a gap of 4.20 eV without spin–orbit coupling.", "Within 0.3 eV of their top, the valence bands have maxima at the zone-boundary point k = (0.5, 0.5, 0) (one valley, shared by 2 bands), at Γ (one valley, 0.01 eV lower), at the zone-boundary point k = (0, 0, 0.5) (one valley, 0.04 eV lower), at Γ (one valley, 0.10 eV lower) and further off at other points. Here k is in the reciprocal axes of the conventional cell. Valleys with a barrier of under 15 meV between them count as one. Where two bands cross, the interpolation can make the crossing look like a valley.", "The sums count the calculated bands' states within 1.2 eV of the band edges, with BoltzTraP2's limit on the Fermi function's argument (fd._FD_XMAX) set to 60. For the second set, our script finds the mean squared velocity at each energy in bins of 0.005 meV, on up to eight randomly shifted k-meshes.", "BoltzTraP2 interpolated the bands from 866 k-points that symmetry leaves distinct, and misses further points near the edges by about 1 meV. The crystal's lattice planes lie up to 8.3 Å apart, so each k-point near a band edge was put on a line of 12 across the zone, at right angles to those planes. As a check, the sums were repeated with lines of half as many, and with a Fourier series that is smoother from one line to the next, each time with other random shifts. That changes the given tables of Seebeck coefficients and conductivities by 2% or less, with a coefficient's size taken as at least 86 μV/K and at most 500.", "The highest power factor is sought among the dopings of 10¹⁷ to 10²¹ per cm³ that give the coefficient the carriers' own sign, and leave the Fermi level within 0.5 eV of the gap. At 300, 600 and 900 K it is still rising at one of those limits.", "The remaining notes are on the crystal's structure and ground state.", "An estimate puts this formula's other structure higher. It rests on a stored DFT result in the DFT code's r²SCAN+rVV10, shifted by a fit to the scale of the DFT code's r²SCAN. Only the shift depends on a structure that a learned potential relaxed."]}, "run_times": {"this_property": ["r²SCAN+SOC single point with band energies, 4 runs (20 atoms, 36 k-points): from 1.7 min (bands at 48 k-points) to 3.6 min (bands at 137 k-points) on 16 vCPUs (Intel Xeon), summing to 11 min.", "r²SCAN+SOC single point with band energies, 3 runs (20 atoms, 36 k-points, bands at 166 k-points): 3.6 to 7.2 min each on 16 vCPUs (Intel Xeon), summing to 15 min.", "BoltzTraP2, band interpolation and Boltzmann transport, 3 runs (20 atoms, 42 bands): from 89 s to 95 s (both of those: 866 irreducible k-points) on 4 vCPUs (AMD EPYC), summing to 4.6 min.", "BoltzTraP2, band interpolation and search for valleys (20 atoms, 42 bands, 374 irreducible k-points): 6 s on 4 vCPUs (AMD EPYC).", "Together these used 7.3 vCPU-hours."]}}